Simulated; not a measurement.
{"formula": "K3CuTe2", "space_group": "R-3c", "property": "Bader charges", "method": {"name": "r²SCAN+rVV10, with Bader's analysis of the density", "program": "our DFT code", "known_error": "In our tests on over 100 crystals, our DFT code's and VASP's mean charges of an element differed by 0.01 e in the median, and by about 0.3 e at most, in perchlorates, where our DFT code's match a calculation with all the electrons."}, "notes": ["A Bader charge is not an oxidation state: in a salt it's usually smaller, and in an alloy it also counts how the atoms share the space.", "Our own script averages the atoms' charges, and gives any maximum of the density on a bond between two like atoms of a non-metal or metalloid to those atoms.", "The values leave out spin–orbit coupling.", "The remaining notes are on the crystal's structure and ground state.", "r²SCAN+rVV10 puts Cu's and Ag's filled d levels too high, so such a compound's gap is typically 0.6 to 1.1 eV too narrow, and can close.", "With spin–orbit coupling a gap in r²SCAN+rVV10 is usually too narrow, so it needn't be nearer the real one than the gap without."], "values": {"mean_charges_e": {"K": 0.79, "Cu": -0.05, "Te": -1.16}, "mean_basin_volumes_Å3": {"K": 25.4, "Cu": 31.4, "Te": 62.7}}, "structure": {"cell": {"a": 9.38, "c": 18.767}, "sites": [["K", "18e", 0.2879, 0, 0.25], ["Cu", "6b", 0, 0, 0], ["Te", "12c", 0, 0, 0.1289]], "relaxed_in": "r²SCAN+rVV10", "starting_structure": "a calculated one, made by putting other elements into a structure from the Materials Project or the Crystallography Open Database and relaxing it with the learned potential PET-OMat"}, "ground_state": {"method": "r²SCAN+rVV10", "program": "our DFT code", "energy_above_hull_meV_per_atom": 58, "magnetic_order": "none"}, "notes_on_the_results": {"notes": ["The basins leave out 2% of the cell, where the density is under 0.001 electrons per bohr³."]}, "run_times": {"this_property": ["Our DFT code, r²SCAN+rVV10 single point with Bader charges (12 atoms, 80 k-points): 39 s on 4 vCPUs (Intel Xeon)."]}}